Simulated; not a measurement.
{"formula": "Ba2GaSnS5", "space_group": "Cmc2_1", "property": "Mössbauer parameters", "of": {"nucleus": "119Sn"}, "method": {"name": "r²SCAN+rVV10", "program": "dft", "known_error": "In our tests its isomer shifts missed 27 measured ones by 0.12 mm/s on average, and its splittings were typically a quarter off, and too large for tin(II)."}, "notes": ["The parameters are for atoms at rest. Velocities are for the γ ray of 23.87 keV. The splitting has the sign of eQVzz, for the excited level's tabulated quadrupole moment Q of −132 mb (Stone, IAEA, INDC(NDS)-0833, 2021).", "The isomer shift is against CaSnO₃ or SnO₂, from the density at the nucleus by a straight line that is fitted to the measured shifts of 27 sites. How well it ranks similar crystals hasn't been tested.", "Spin–orbit coupling is left out, which can move the gradients at and beside Sn. In our tests it moved some heavy elements' by next to nothing, and Bi's in Bi₂Se₃ by over half."], "values": {"sites": {"Sn": {"isomer_shift_mm_per_s": 2.56, "quadrupole_splitting_mm_per_s": 0.6, "Vzz_1e21_V_per_m2": -6.98, "asymmetry": 0.43, "Vzz_axis": "towards a neighbouring S"}}}, "structure": {"cell": {"a": 4.093, "b": 18.176, "c": 12.395}, "sites": [["Ba", "4a", 0, 0.1146, 0], ["Ba", "4a", 0, 0.1261, 0.374], ["Ga", "4a", 0, 0.4374, 0.2454], ["Sn", "4a", 0, 0.214, 0.6607], ["S", "4a", 0, 0.0472, 0.6485], ["S", "4a", 0, 0.288, 0.0226], ["S", "4a", 0, 0.3149, 0.3052], ["S", "4a", 0, 0.3507, 0.6847], ["S", "4a", 0, 0.4987, 0.4018]], "relaxed_in": "r²SCAN+rVV10", "starting_structure": "a calculated one from the Alexandria database"}, "ground_state": {"method": "r²SCAN+rVV10", "program": "dft", "energy_above_hull_meV_per_atom": 65, "magnetic_order": "none"}, "notes_on_the_results": {"notes": ["By Löwdin's projections, Sn's valence shell holds 1.50 s and 1.80 p electrons, of which the p orbital along the axis of Vzz holds 0.62 electrons, and the two across it 0.59 each on average. These counts move charge from anions to cations, so they compare only between sites with like neighbours, and to about 0.03 electron. In our tests an imbalance of under 0.2 electron followed the gradient poorly. In a few test crystals an s electron was worth about +3.6 mm/s of shift, and a p electron −0.4."]}, "run_times": {"this_property": ["r²SCAN+rVV10 single point with electric field gradients, 2 runs (18 atoms): 26 s (192 k-points) and 48 s (540 k-points) on 16 vCPUs (AMD EPYC).", "r²SCAN+rVV10 single point (18 atoms, 192 k-points): 62 s on 16 vCPUs (AMD EPYC).", "Together these used 36 vCPU-minutes."]}}